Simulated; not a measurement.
{"material": "amorphous Zr₆₇Si₃₃ oxide", "nominal_atomic_percent": {"O": 66.67, "Si": 11.0, "Zr": 22.33}, "how_its_cells_were_made": "The learned potential PET-MAD-S 1.6 cooled 6 melts of about 100 atoms (starting temperature 3700 to 4200 K) at 80 to 93 K/ps, with its pressure corrected to DFT's, to 45% of their starting temperature, and then to 300 K in a few ps. VASP, in r²SCAN+rVV10 without spin, then relaxed each glass's atoms and volume at 0 K. Springs kept the hot anions from pairing. So fast a quench leaves more disorder than a real glass has, and the composition may really crystallise or unmix.", "cell": "Number 5 of 6. One cell's values scatter about the glass's.", "atoms_in_the_cell": {"O": 66, "Si": 11, "Zr": 22}, "structure": {"method": "A learned potential's quench, last relaxed in r²SCAN+rVV10 by our DFT code.", "cubic_cell_side_angstrom": 10.873, "positions_angstrom": {"O": [[4.23, 5.05, 2.87], [6.79, 4.97, 7.11], [6.29, 2.17, 3.84], [6.54, 6.63, 2.89], [9.61, 7.09, 7.12], [10.02, 9.66, 3.01], [2.26, 3.32, 6.97], [4.39, 8.77, 10.46], [1.58, 7.55, 7.11], [5.86, 9.95, 8.88], [2.88, 3.52, 4.52], [0.07, 9.77, 7.9], [9.16, 5.91, 9.43], [10.15, 2.44, 3.97], [8.31, 2.4, 1.35], [3.79, 0.53, 10.0], [0.65, 2.37, 1.37], [6.95, 9.09, 3.64], [5.03, 7.62, 4.84], [10.59, 1.24, 6.66], [9.63, 8.42, 9.76], [7.27, 2.36, 6.9], [6.45, 4.02, 2.14], [7.63, 4.07, 5.0], [6.15, 7.28, 9.1], [3.81, 5.42, 6.57], [2.45, 4.56, 0.73], [5.79, 4.15, 9.62], [1.24, 0.59, 3.92], [2.66, 9.3, 5.5], [9.43, 0.08, 0.56], [7.35, 5.81, 0.56], [2.34, 0.63, 7.75], [3.69, 10.56, 1.54], [2.75, 8.36, 2.62], [0.99, 5.94, 9.6], [2.69, 6.94, 0.48], [8.9, 7.97, 1.52], [9.83, 4.09, 7.57], [2.44, 2.5, 9.47], [6.4, 10.67, 6.22], [9.42, 10.05, 5.81], [4.76, 2.39, 1.01], [4.04, 8.3, 7.77], [10.84, 3.63, 9.78], [8.32, 0.67, 3.57], [4.38, 0.32, 4.21], [0.49, 8.6, 0.97], [5.02, 3.41, 5.78], [2.03, 6.41, 4.47], [8.61, 0.09, 8.24], [7.63, 7.01, 5.22], [8.71, 4.89, 2.73], [8.43, 3.33, 9.87], [1.48, 10.87, 0.4], [6.38, 0.13, 1.95], [10.45, 5.29, 5.14], [2.9, 2.04, 2.57], [10.81, 1.16, 9.39], [3.52, 5.61, 9.29], [1.64, 8.88, 9.51], [7.05, 9.16, 0.28], [6.57, 1.24, 10.14], [10.83, 7.18, 3.21], [4.78, 1.78, 7.94], [1.0, 4.84, 2.93]], "Si": [[5.09, 8.55, 9.0], [2.36, 5.63, 10.38], [0.5, 5.93, 4.06], [6.54, 7.59, 4.2], [6.61, 3.61, 6.19], [9.8, 10.75, 7.21], [7.32, 5.45, 2.14], [3.44, 3.89, 6.0], [9.48, 4.35, 9.15], [3.44, 1.43, 8.68], [10.36, 8.29, 2.18]], "Zr": [[10.14, 0.35, 4.42], [0.05, 7.31, 8.53], [8.01, 7.45, 10.49], [4.64, 3.08, 3.02], [2.16, 9.48, 7.56], [6.34, 0.13, 4.34], [8.75, 5.68, 6.15], [0.69, 2.57, 8.04], [1.18, 2.79, 3.31], [2.72, 6.04, 2.32], [2.58, 9.03, 0.61], [5.24, 5.51, 8.42], [9.91, 2.14, 0.15], [8.18, 2.94, 3.32], [6.59, 3.04, 0.15], [6.66, 0.77, 7.94], [8.11, 10.01, 1.88], [2.86, 10.24, 3.6], [3.28, 7.3, 5.8], [5.48, 10.63, 0.2], [10.8, 10.1, 10.13], [2.68, 1.66, 0.58]]}}, "density": {"method": "The volume that VASP's r²SCAN+rVV10 gave after the learned potential's quench.", "known_error": "It was 4% from the measured density (root mean square) in 45 oxide glasses and dense films.", "g_per_cm3": 4.36}, "thermal_conductivity": {"method": "Calculated by the harmonic theory of Allen and Feldman, in r²SCAN+rVV10 without spin, by our plane-wave PAW DFT code. That relaxed the cell's atoms again at its volume, to 0.003 eV/Å, and found its force constants by perturbation theory, at 500 eV and Γ. They were interpolated to 4×4×4 wavevectors, with the long-ranged forces of the Born charges. A mode's diffusivity sums its couplings to the others by the heat flux, and we gave that sum's delta function a Gaussian's standard deviation of 1.2 meV, which is four spacings of the lower half of the modes. The modes have Bose–Einstein statistics, and the structure is frozen at every temperature. Anharmonicity, the long free paths of sound waves, any electrons' heat and a film's interfaces are left out.", "known_error": "It usually reads low, and it failed its check on films. For about 55 bulk oxide glasses at room temperature, it gave a median 0.8 of the measured value, and 0.65 to 1.1 for eight in ten. About a quarter of those were measured as diffusivities, which we multiplied by our own heat capacities. For 19 oxide and nitride films the median was 0.8 too, but that range was 0.5 to 1.6, and it predicted the changes between one laboratory's films no better than assuming none. In–Zn and In–Ga–Zn oxides read 0.45 to 0.75, and no oxide of Hf or Zr could be checked. Other temperatures are nearly unchecked, and the cold values can be much lower still, as Si₃N₄'s was at 100 K.", "cautions": ["Some of these results are doubtful; see the notes after them."], "at_300_k_w_per_m_k": 0.86, "along_x_y_and_z_at_300_k_w_per_m_k": [0.943, 0.808, 0.829], "by_temperature_w_per_m_k": {"100 K": 0.436, "150 K": 0.603, "200 K": 0.719, "250 K": 0.801, "300 K": 0.86, "400 K": 0.936, "500 K": 0.98, "600 K": 1.01}, "notes_on_the_results": {"cautions": ["In this cell, some interpolated modes away from Γ are imaginary, and are left out."]}}, "dielectric_response": {"method": "Perturbation theory in r²SCAN+rVV10 by our DFT code, on a shifted 2×2×2 mesh, with the ions' part from the harmonic modes at Γ. One soft mode can dominate that part in a cell.", "known_error": "These weren't themselves checked against measurements. In 356 oxide cells both constants were a median 2% above those of a method in VASP, whose static constant erred by about 25% against measured oxides. That one was 1.6 to 1.8 times too high for five of nine films with much La or Zr, and only 0.4 to 0.6 of the four highest measured constants, those of Nb₂O₅, SrTa₂O₆, LaLuO₃ and a bismuth borate.", "electronic_dielectric_constant": 3.77, "static_dielectric_constant": 17.2, "mean_born_charges_e": {"O": -2.27, "Si": 3.56, "Zr": 5.03}}, "run_times": ["r²SCAN+rVV10 relaxation, perturbation theory with a field and Allen–Feldman sums in our DFT code (99 atoms): 577 s on 16 vCPUs (AMD EPYC)."]}